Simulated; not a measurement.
{"formula": "TaVC", "space_group": "P-3m1", "property": "random alloy", "of": {"alloy": "(Ta1-xVx)2C", "x": 0.5}, "method": {"name": "r²SCAN on a special quasirandom cell of 63 atoms, at 0 K and without the entropy of mixing", "program": "The DFT code, and icet 4.0 for the arrangement", "known_error": "We have no test on such alloys, and in our tests on eight alloys of two metals, the mixing energy missed the measured or fitted one by 17 meV per atom on average, and by 48 in Cu–Au."}, "notes": ["Neither end member was found to have moments, and the cell was calculated without spin.", "The distances are means over each shared site's 3 nearest atoms.", "The formation energy is relative to bcc V, bcc Ta and graphite."], "values": {"mixing_energy_meV_per_atom": 52.8, "interaction_parameter_eV_per_shared_site": 0.317, "formation_energy_eV_per_atom": -0.576, "density_g_per_cm3": 10.89, "volume_Å3_per_atom": 12.4, "volume_above_vegards_law_percent": 1.5, "mean_nearest_neighbour_distances_Å": {"Ta–C": 2.16, "V–C": 2.06}}, "structure": {"cell": {"a": 3.003, "c": 4.763}, "sites": [[{"Ta": 0.5, "V": 0.5}, "2d", "1/3", "2/3", 0.2512], ["C", "1a", 0, 0, 0]], "relaxed_in": "r²SCAN", "starting_structure": "one between the relaxed Ta2C and V2C, both begun in the structure of Ta2C, which is a measured one from the Crystallography Open Database"}, "ground_state": {"method": "r²SCAN", "program": "dft", "energy_above_hull_meV_per_atom": 59}, "notes_on_the_results": {"notes": ["Among measured and predicted phases the hull is of Ta2C (P-3m1) and V2C (Pnma), and lies 6 meV per atom below the end members in this structure, from which the mixing energy is taken.", "The mixing energy takes the end members on the cell's own k-points, and would be 52.7 meV per atom with them on their usual meshes. In our tests on small cells of metals, the k-points left errors of up to 4 meV per atom in the mixing energy.", "The structure is the supercell's average, in Ta2C's symmetry, and the atoms lie up to 0.14 Å from its sites. A learned potential took the relaxation's first steps, and DFT finished it.", "The V₂C on the hull lies 9 meV per atom below a measured form, which is in space group Pbcn (COD 1533881)."]}, "run_times": {"this_property": ["r²SCAN single point, 16 runs: from 2 s (3 atoms, 847 k-points, light settings) to 33 s (3 atoms, 2,940 k-points) on 4 vCPUs, summing to 2.6 min.", "r²SCAN single point (63 atoms, 140 k-points): 5.2 min on 16 vCPUs (AMD EPYC).", "r²SCAN relaxation, 2 runs (3 atoms, 6 steps): 10 s (1,125 k-points) and 10 s (1,352 k-points) on 4 vCPUs.", "r²SCAN relaxation, 3 runs: from 8 s (3 atoms, 6,174 k-points, 5 steps) to 2.4 min (63 atoms, 48 k-points, 4 steps) on 16 vCPUs (AMD EPYC), summing to 2.7 min.", "r²SCAN single point with band energies, 2 runs (3 atoms): 6 s (1,352 k-points, bands at 540 k-points) and 12 s (1,728 k-points, bands at 724 k-points) on 4 vCPUs.", "r²SCAN single point with density of states (3 atoms, 3,600 k-points): 22 s on 4 vCPUs (Intel Xeon).", "r²SCAN+SOC single point with density of states (3 atoms, 3,600 k-points): 8 s on 16 vCPUs (AMD EPYC).", "The learned potential PET-OMat, first guess at the structure, which DFT may not use (3 atoms): 10 s on 4 vCPUs (AMD EPYC).", "The learned potential PET-MAD, relaxations of the shaken end members, with the choice of their supercell, 2 runs: 25 s (63 atoms) and 33 s (117 atoms) on 4 vCPUs (Intel Xeon).", "HSE06 single point with band energies, 2 runs (3 atoms, 450 k-points, bands at 8 k-points): 46 to 59 s each on 16 vCPUs (AMD EPYC).", "icet and the learned potential PET-MAD, search for a special quasirandom structure, and its relaxation to start DFT from (63 atoms): 30 s on 4 vCPUs (Intel Xeon).", "Together these used 3.0 vCPU-hours.", "Of these, the runs added for a random alloy's supercell (methods run: r²SCAN, a learned potential, HSE06) used 2.9 vCPU-hours.", "A calculation may also rest on runs that weren't added for it.", "Its runs, timed or not, include those on its pure end members."]}}